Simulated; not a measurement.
{"formula": "Mg2SiO4", "space_group": "Pnma", "property": "relaxed structure and ground state", "method": {"name": "BLYP", "program": "dft", "in_general": "The crystal is relaxed with density functional theory in a plane-wave PAW code, using BLYP, a GGA functional, with spin. DFT starts from a learned potential's guess (PET-MAD or PET-OMat) where that lies near the starting structure, and from the starting structure too where the guess goes far. A few collinear magnetic orders are tried wherever a moment survives, and the relaxation keeps the starting symmetry unless such an order lowers it. All this is at 0 K, for perfectly ordered crystals, without zero-point energy, spin–orbit coupling, a Hubbard U or long-range dispersion forces."}, "values": {"volume_Å3_per_atom": 10.89, "density_g_per_cm3": 3.07, "formation_energy_eV_per_atom": -2.952, "band_gap_eV": 4.73, "least_direct_gap_eV": 4.73, "magnetic_order": "none"}, "structure": {"cell": {"a": 10.398, "b": 6.078, "c": 4.824}, "sites": [["Mg", "4a", 0, 0, 0], ["Mg", "4c", 0.2216, 0.25, 0.4921], ["Si", "4c", 0.4061, 0.25, 0.9263], ["O", "4c", 0.052, 0.25, 0.7222], ["O", "4c", 0.4085, 0.25, 0.2651], ["O", "8d", 0.1624, 0.5337, 0.2785]], "relaxed_in": "BLYP", "starting_structure": "a measured one from the Crystallography Open Database", "before_relaxation": {"space_group": "Pnma", "cell": {"a": 10.201, "b": 5.983, "c": 4.755}, "sites": [["Mg", "4a", 0, 0, 0], ["Mg", "4c", 0.2227, 0.25, 0.4915], ["Si", "4c", 0.406, 0.25, 0.9264], ["O", "4c", 0.0531, 0.25, 0.7211], ["O", "4c", 0.4084, 0.25, 0.2653], ["O", "8d", 0.1627, 0.5332, 0.2778]]}}, "measured": ["Measured at an unlisted temperature: a = 10.201 Å, b = 5.983 Å and c = 4.755 Å (Yamazaki and Toraya, Journal of Applied Crystallography, 1999; COD 9014297). The relaxed volume is 5.0% larger. In the measured cell, the relaxed fractional coordinates put every atom within 0.02 Å of its measured place."], "notes_on_the_results": {"notes": ["Relaxed Mg₂SiO₄: space group Pnma, 28 atoms in the primitive cell, 10.89 Å³ per atom, 3.07 g/cm³", "Neighbours: Mg1 has 6 O (2 at 2.10, 2 at 2.12 and 2 at 2.17 Å) [MgO₆ octahedron, angles 75 to 105°]. Mg2 has 6 O at 2.08 to 2.26 Å [MgO₆ octahedron, angles 71 to 110°]. Si has 4 O (1 at 1.63, 2 at 1.66 and 1 at 1.68 Å) [SiO₄ tetrahedron, angles 102 to 116°]. O1 has 1 Si at 1.68 Å and 3 Mg (1 at 2.08 and 2 at 2.10 Å). O2 has 1 Si at 1.63 Å and 3 Mg (2 at 2.12 and 1 at 2.23 Å). O3 has 1 Si at 1.66 Å and 3 Mg (1 at 2.10, 1 at 2.17 and 1 at 2.26 Å). The shortest Mg–Si distance is 2.74 Å, Mg–Mg 3.04 Å and Si–Si 3.68 Å.", "Formation energy: −2.952 eV per atom, from hcp Mg (space group P6_3/mmc), Si (space group Fd-3m) and O₂ molecules.", "Magnetism: no moments survive from a start with parallel spins.", "Band gap (BLYP): 4.73 eV, direct, at Γ."]}, "run_times": {"this_calculation": ["BLYP single point, 2 runs (28 atoms): 17 s (126 k-points) and 34 s (36 k-points, spin-polarised) on 4 vCPUs (Intel Xeon).", "BLYP relaxation (28 atoms, 36 k-points, 7 steps): 70 s on 4 vCPUs (Intel Xeon).", "BLYP single point with band energies (28 atoms, 36 k-points, bands at 72 k-points): 8 s on 16 vCPUs (AMD EPYC).", "BLYP single point with band energies (28 atoms, 36 k-points, bands at 4 k-points): 12 s on 4 vCPUs (Intel Xeon).", "Together these used 11 vCPU-minutes."]}}